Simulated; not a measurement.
{"formula": "Ca2MgTcO6", "space_group": "P2_1/c", "property": "Bader charges", "method": {"name": "r²SCAN, with Bader's analysis of the density", "program": "our DFT code", "known_error": "In our tests on over 100 crystals, our DFT code's and VASP's mean charges of an element differed by 0.01 e in the median, and by about 0.3 e at most, in perchlorates, where our DFT code's match a calculation with all the electrons."}, "notes": ["A Bader charge is not an oxidation state: in a salt it's usually smaller, and in an alloy it also counts how the atoms share the space.", "Our own script averages the atoms' charges, and gives any maximum of the density on a bond between two like atoms of a non-metal or metalloid to those atoms.", "Electrons between the atoms, as in an electride, count as an atom's unless the density has a maximum there.", "The remaining notes are on the crystal's structure and ground state.", "Without a U, r²SCAN can turn an insulating oxide or halide with moments into a metal.", "r²SCAN can give a metal moments that are too large, or that the real one lacks, and can choose the wrong order."], "values": {"mean_charges_e": {"Ca": 1.61, "Mg": 1.76, "Tc": 2.54, "O": -1.25}, "mean_basin_volumes_Å3": {"Ca": 11.4, "Mg": 4.5, "Tc": 8.7, "O": 13.0}}, "structure": {"cell": {"a": 5.366, "b": 5.513, "c": 9.353, "beta": 124.62}, "sites": [["Ca", "4e", 0.235, 0.0539, 0.746], ["Mg", "2a", 0, 0, 0], ["Tc", "2d", 0.5, 0, 0.5], ["O", "4e", 0.1657, 0.1953, 0.4568], ["O", "4e", 0.2688, 0.7178, 0.4552], ["O", "4e", 0.3425, 0.024, 0.2572]], "relaxed_in": "r²SCAN", "starting_structure": "a calculated one from the Alexandria database"}, "ground_state": {"method": "r²SCAN", "program": "our DFT code", "energy_above_hull_meV_per_atom": 0, "magnetic_order": "ferromagnetic"}, "run_times": {"this_property": ["Our DFT code, r²SCAN single point with Bader charges (20 atoms, 512 k-points, spin-polarised): 48 s on 16 vCPUs (AMD EPYC)."]}}